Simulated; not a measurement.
{"formula": "Ba2CrH7", "space_group": "C2/c", "property": "refractive index and optical absorption", "method": {"name": "r²SCAN by independent particles, moved to HSE06's gap, without excitons, local fields, phonons or spin–orbit coupling", "program": "dft", "known_error": "We have no test on magnets, and in our tests on 54 other crystals with direct gaps over 1.2 eV, it missed the refractive index measured below the gap by 3% on average."}, "notes": ["In a magnet one shift for all transitions is crude, and those within an ion's own shell, which colour many such crystals, are missing.", "HSE06 can open a false gap in a magnetic chalcogenide, pnictide or intermetallic compound of V, Cr, Fe, Co or Ni that is really a metal, or make a real gap far too wide: in one of our tests three times the measured one.", "The onsets share the error of HSE06's gap. In our tests on 44 magnetic insulators of 3d metals, HSE06 missed the measured gap, mostly an edge of absorption, by 0.7 eV on average, and was usually too wide.", "The remaining notes are on the crystal's structure and ground state.", "r²SCAN can choose the wrong magnetic order, or give one to a crystal that really has none."], "caution": "The crystal's structure or ground state is in some doubt; see the notes after the results.", "structure": {"cell": {"a": 14.396, "b": 10.292, "c": 8.572, "beta": 114.04}, "sites": [["Ba", "8f", 0.0945, 0.1663, 0.025], ["Ba", "8f", 0.1435, 0.4279, 0.475], ["Cr", "8f", 0.1738, 0.1466, 0.7002], ["H", "8f", 0.0551, 0.399, 0.1266], ["H", "8f", 0.0825, 0.0476, 0.718], ["H", "8f", 0.1029, 0.151, 0.4809], ["H", "8f", 0.1024, 0.2788, 0.7216], ["H", "8f", 0.2375, 0.0088, 0.6866], ["H", "8f", 0.2368, 0.2548, 0.3259], ["H", "8f", 0.2459, 0.1447, 0.9166]], "relaxed_in": "r²SCAN", "starting_structure": "a guess, made by putting other elements into another crystal's structure, and relaxing or resizing it with learned potentials"}, "values": {"refractive_index_at_long_wavelengths": 1.92, "electronic_permittivity": 3.69, "refractive_index_at_589_nm": 1.98, "refractive_index_at_589_nm_by_polarisation": {"at 12° from c": 1.97, "along b": 1.97, "at 12° from a": 2.0}, "birefringence_at_long_wavelengths": 0.023, "birefringence_at_589_nm": 0.027, "abbe_number": 21, "onset_of_direct_absorption_at_1_per_μm_eV": 4.25, "onset_above_band_gap_eV": 0.04, "onset_of_direct_absorption_at_10_per_μm_eV": 4.64, "direct_absorption_at_589_nm_per_μm": 0, "efficiency_of_an_ideal_solar_cell_0.5_μm_thick_by_direct_absorption_percent": 0.0}, "ground_state": {"method": "r²SCAN", "program": "dft", "energy_above_hull_meV_per_atom": 0, "magnetic_order": "antiferromagnetic"}, "notes_on_the_results": {"notes": ["Every transition is moved up by 0.99 eV, which makes the least direct gap 4.23 eV, as in HSE06. That is also its band gap, to within 0.02 eV.", "The transition across r²SCAN's least direct gap is forbidden or nearly so: its Kane energy 2|p|²/m is under 0.01 eV. The first transition at that point whose mean Kane energy is 1 eV or more lies 0.82 eV higher.", "The polarisations' onsets lie close together: their spread, from where one reaches 1 per μm to where all do, is 0.03 eV.", "Up to 11 eV, the mean ε₂, smoothed by 0.1 eV, has peaks of 4.5 at 5.8 eV and 4.7 at 6.5 eV.", "The remaining notes are on the crystal's structure and ground state.", "Without a U, the gap in r²SCAN of a compound with moments on an open d shell can be several times too narrow."]}, "run_times": {"this_property": ["HSE06 single point with band energies (80 atoms, 4 k-points, bands at 8 k-points, spin-polarised): 2.2 min on 32 vCPUs (Intel Xeon).", "r²SCAN single point with independent-particle optics (80 atoms, 40 k-points, 527 bands, k·p interpolation between the k-points, spin-polarised): 11 min on 16 vCPUs (Intel Xeon).", "r²SCAN single point with independent-particle optics (80 atoms, 40 k-points, 1 k-point for the optics, 246 empty bands, spin-polarised): 6.2 min on 16 vCPUs (Intel Xeon).", "Together these used 5.6 vCPU-hours."]}}